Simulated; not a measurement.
{"formula": "Nb2C", "space_group": "Pnma", "property": "relaxed structure and ground state", "method": {"name": "MS2", "program": "VASP 6.6.1", "in_general": "The crystal is relaxed with density functional theory in VASP, a plane-wave PAW code, using MS2, a meta-GGA functional, with spin. DFT starts from a learned potential's guess (PET-MAD or PET-OMat) where that lies near the starting structure, and from the starting structure too where the guess goes far. A few collinear magnetic orders are tried wherever a moment survives, and the relaxation keeps the starting symmetry unless such an order lowers it. All this is at 0 K, for perfectly ordered crystals, without zero-point energy, spin–orbit coupling, a Hubbard U or long-range dispersion forces. VASP gives the energies, forces and stresses, and our own optimiser moves the atoms and the cell, with the stress corrected for the finite cutoff. In our tests, runs on one structure settled in states up to 0.17 eV per atom apart, and volumes were up to 8% too small.", "caveats": ["This is the form with its C ordered in Pnma. Other orderings have been reported."]}, "structure": {"cell": {"a": 10.93, "b": 3.082, "c": 4.965}, "sites": [["Nb", "4c", 0.0458, 0.25, 0.2457], ["Nb", "4c", 0.2034, 0.25, 0.7342], ["C", "4c", 0.3753, 0.25, 0.4902]], "relaxed_in": "MS2", "starting_structure": "a calculated one from the Materials Project", "before_relaxation": {"space_group": "Pnma", "cell": {"a": 11.036, "b": 3.106, "c": 4.992}, "sites": [["Nb", "4c", 0.0463, 0.25, 0.2464], ["Nb", "4c", 0.203, 0.25, 0.7335], ["C", "4c", 0.3755, 0.25, 0.4896]]}}, "values": {"volume_Å3_per_atom": 13.94, "density_g_per_cm3": 7.86, "formation_energy_eV_per_atom": -0.524, "band_gap_eV": 0.0, "magnetic_order": "none"}, "notes_on_the_results": {"notes": ["Relaxed Nb₂C: space group Pnma, 12 atoms in the primitive cell, 13.94 Å³ per atom, 7.86 g/cm³", "Neighbours: Nb1 has 3 C (2 at 2.17 and 1 at 2.20 Å) and 12 Nb at 2.98 to 3.15 Å. Nb2 has 3 C (2 at 2.18 and 1 at 2.24 Å) and 12 Nb at 2.98 to 3.15 Å. C has 6 Nb at 2.17 to 2.24 Å [CNb₆ octahedron].", "Formation energy: −0.524 eV per atom, from bcc Nb (space group Im-3m) and graphite (space group P6_3/mmc).", "Magnetism: no moments. No lower state came from starting with parallel spins.", "Band gap (MS2): none, as the valence and conduction bands overlap, by at least 0.67 eV. The density of states at the Fermi level, averaged over about 0.1 eV, is 0.22 per eV per atom."]}, "run_times": {"this_calculation": ["VASP, MS2 single point, 3 runs (12 atoms, light settings): from 3.1 min (30 k-points, spin-polarised) to 8.9 min (140 k-points, spin-polarised) on 4 vCPUs (AMD EPYC), summing to 16 min.", "VASP, MS2 single point (12 atoms, 288 k-points): 98 s on 16 vCPUs (AMD EPYC).", "The learned potential PET-OMat, finite-difference Hessian to precondition DFT's relaxation, 2 runs (12 atoms): 11 to 12 s each on 4 vCPUs.", "VASP, MS2 relaxation, 2 runs (12 atoms): 7.2 min (112 k-points, 5 steps) and 8.6 min (288 k-points, 3 steps) on 16 vCPUs (AMD EPYC).", "VASP, MS2 single point with band energies (12 atoms, 264 k-points, bands at 649 k-points): 30 min on 16 vCPUs (AMD EPYC).", "Together these used 14 vCPU-hours."]}}